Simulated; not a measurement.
{"formula": "CuIn2PSe2", "space_group": "I-4m2", "property": "Seebeck coefficient against doping and temperature", "of": {"carriers": "holes"}, "method": {"name": "Boltzmann equation at a constant relaxation time, on HSE06's bands with spin–orbit coupling", "program": "The DFT code and BoltzTraP2 26.3.1", "known_error": "In our tests on five undoped semimetals at 300 K, it had the wrong sign in two, and missed the measured coefficients by 8 to 79 μV/K, while it gave another, Fe₂VAl, a false gap of about 1 eV. In later tests with the DFT code on ScAs and WSi₂, whose bands overlap by over 1 eV, it had the right signs, and missed their small coefficients by up to 7 μV/K. In our tests on 16 doped crystals with gaps under 1 eV in r²SCAN, it missed 66 measured coefficients by 20 μV/K in the median, and nine in ten by under 70. Our tests had bands that were fitted to HSE06's levels at fewer k-points. Our checks add no k-points between the lines that a note describes, so a value can occasionally be off by several times what they show, above all where many bands cross near an edge, as in a supercell."}, "notes": ["Each mass is that of one parabolic band with as many holes and the same conductivity or Seebeck coefficient. Those are of the holes alone, and count the undoped crystal's own among them.", "The values without an axis are for grains of all orientations side by side.", "While one sign of carrier conducts, the coefficient depends on how the relaxation time changes with energy, and not on its length. The second set of values has scattering in proportion to the density of states, which in doped crystals missed measurements by more, nearly always falling short, and sometimes had the wrong sign.", "Doping only moves the Fermi level in the static crystal's bands, which is crude at 10²¹ per cm³. Phonon drag and polarons are left out, and whether the crystal can be so doped or so heated isn't calculated.", "The remaining notes are on the crystal's structure and ground state.", "r²SCAN+rVV10 puts Cu's and Ag's filled d levels too high, so such a compound's gap is typically 0.6 to 1.1 eV too narrow, and can close."], "caution": "Some of these results are doubtful; see the notes after them.", "values": {"net_doping_per_cm3": [1e+18, 1e+19, 1e+20, 1e+21], "seebeck_coefficient_microvolt_per_K": {"300 K": [499, 305, 139, 55], "600 K": [618, 422, 237, 99], "900 K": [416, 489, 300, 136]}, "seebeck_coefficient_with_scattering_by_density_of_states_microvolt_per_K": {"300 K": [433, 240, 78, 23], "600 K": [501, 337, 154, 41], "900 K": [-471, 252, 210, 67]}, "seebeck_coefficient_by_axis_microvolt_per_K": {"a": {"300 K": [499, 305, 140, 58], "600 K": [622, 426, 241, 107], "900 K": [440, 497, 308, 146]}, "c": {"300 K": [499, 304, 137, 47], "600 K": [611, 414, 228, 78], "900 K": [359, 470, 280, 108]}}, "conductivity_over_relaxation_time_1e18_per_ohm_m_s": {"300 K": [0.04, 0.4, 3.7, 32], "600 K": [0.036, 0.36, 3.4, 30], "900 K": [0.042, 0.32, 3.2, 28]}, "conductivity_over_relaxation_time_by_axis_1e18_per_ohm_m_s": {"a": {"300 K": [0.041, 0.41, 3.8, 34], "600 K": [0.037, 0.37, 3.6, 33], "900 K": [0.044, 0.35, 3.4, 31]}, "c": {"300 K": [0.038, 0.37, 3.5, 28], "600 K": [0.033, 0.33, 3.1, 25], "900 K": [0.038, 0.28, 2.7, 21]}}, "undoped_seebeck_coefficient_microvolt_per_K": {"600 K": -489, "900 K": -319}, "undoped_seebeck_coefficient_with_scattering_by_density_of_states_microvolt_per_K": {"600 K": -624, "900 K": -402}, "undoped_seebeck_coefficient_by_axis_microvolt_per_K": {"a": {"600 K": -478, "900 K": -306}, "c": {"600 K": -512, "900 K": -344}}, "undoped_conductivity_over_relaxation_time_1e18_per_ohm_m_s": {"600 K": 0.0023, "900 K": 0.053}, "undoped_conductivity_over_relaxation_time_by_axis_1e18_per_ohm_m_s": {"a": {"600 K": 0.0023, "900 K": 0.052}, "c": {"600 K": 0.0024, "900 K": 0.054}}, "undoped_carriers_of_each_sign_per_cm3": {"600 K": 7600000000000000.0, "900 K": 1.9e+17}, "fermi_level_below_the_valence_band_top_eV": {"300 K": [-0.08, -0.02, 0.07, 0.25], "600 K": [-0.23, -0.11, 0.02, 0.23], "900 K": [-0.4, -0.23, -0.04, 0.2]}, "conductivity_mass_in_electron_masses": {"300 K": [0.7, 0.71, 0.76, 0.88], "600 K": [0.79, 0.79, 0.82, 0.93], "900 K": [0.87, 0.87, 0.89, 1.0]}, "seebeck_mass_in_electron_masses": {"300 K": [1.0, 1.1, 1.2, 1.9], "600 K": [1.3, 1.3, 1.4, 1.8], "900 K": [1.5, 1.5, 1.6, 1.8]}, "highest_power_factor_over_relaxation_time_1e10_W_per_m_K2_s": {"300 K": 9.9, "600 K": 30, "900 K": 52}, "doping_at_that_power_factor_per_cm3": {"300 K": 7e+20, "600 K": 7e+20, "900 K": 1e+21}, "seebeck_coefficient_at_that_power_factor_microvolt_per_K": {"300 K": 65, "600 K": 115, "900 K": 139}, "with_a_coefficient_of_at_least_100_microvolt_per_K": {"highest_power_factor_over_relaxation_time_1e10_W_per_m_K2_s": {"300 K": 8.1}, "doping_at_that_power_factor_per_cm3": {"300 K": 2e+20}, "seebeck_coefficient_at_that_power_factor_microvolt_per_K": {"300 K": 100}}, "gap_of_these_bands_eV": 0.77}, "structure": {"cell": {"a": 4.131, "c": 17.335}, "sites": [["Cu", "2a", 0, 0, 0], ["In", "4e", 0, 0, 0.3352], ["P", "2c", 0, 0.5, 0.25], ["Se", "4f", 0, 0.5, 0.5722]], "relaxed_in": "r²SCAN+rVV10", "starting_structure": "a calculated one, made by putting other elements into a structure from the Materials Project or the Crystallography Open Database and relaxing it with the learned potential PET-OMat"}, "ground_state": {"method": "r²SCAN+rVV10", "program": "dft", "energy_above_hull_meV_per_atom": 12, "magnetic_order": "none"}, "notes_on_the_results": {"notes": ["HSE06's levels were calculated at every k-point. A rough fit to them, from r²SCAN's bands, served only to choose the first of those k-points.", "The bands have a gap of 0.77 eV, against a gap of 0.12 eV in r²SCAN with spin–orbit coupling. HSE06 was made self-consistent on a thin k-mesh, which can widen a narrow gap by about 0.05 eV.", "Within 0.3 eV of their top, the valence bands have maxima at Γ (one valley, shared by 2 bands) and at Γ (one valley, 0.19 eV lower).", "The sums count the calculated bands' states within 1.2 eV of the band edges, with BoltzTraP2's limit on the Fermi function's argument (fd._FD_XMAX) set to 60. For the second set, our script finds the mean squared velocity at each energy in bins of 0.005 meV, on up to eight randomly shifted k-meshes.", "BoltzTraP2 interpolated the bands from 387 k-points that symmetry leaves distinct, and misses further points near the edges by about 1 meV. The crystal's lattice planes lie up to 8.7 Å apart, so each k-point near a band edge was put on a line of 12 across the zone, at right angles to those planes. As a check, the sums were repeated with lines of half as many, and with a Fourier series that is smoother from one line to the next, each time with other random shifts. That changes the given tables of Seebeck coefficients and conductivities by 4% or less, with a coefficient's size taken as at least 86 μV/K and at most 500.", "The undoped crystal's own electrons and holes change the coefficient by 10 μV/K or more up to 10¹⁸ per cm³ at 900 K, and the second set's often at heavier doping and lower temperature too. Those values hang on the gap, and on giving electrons and holes the same relaxation time.", "The undoped values hang on the gap, and the coefficient above all on the assumption that electrons and holes have the same relaxation time. At 600 K they hold only for a perfect crystal, since a real one's defects can outnumber so few carriers. At 300 K so few carriers cross the gap that they aren't given.", "The highest power factor is sought among the dopings of 10¹⁷ to 10²¹ per cm³ that give the coefficient the carriers' own sign, and leave the Fermi level within 0.5 eV of the gap. At 300 K its coefficient is under 100 μV/K in size, so the carriers' own conduction of heat would leave a poor thermoelectric."]}, "run_times": {"this_property": ["r²SCAN single point, 2 runs (6 atoms): 7 s (64 k-points) and 10 s (243 k-points) on 4 vCPUs (AMD EPYC).", "r²SCAN single point with band energies, 2 runs (6 atoms, 144 k-points): 8 s (bands at 3 k-points) and 15 s (bands at 87 k-points) on 4 vCPUs (AMD EPYC).", "r²SCAN+SOC single point with band energies, 3 runs (6 atoms, 147 k-points): from 15 s (bands at 30 k-points) to 22 s (bands at 89 k-points) on 16 vCPUs (AMD EPYC), summing to 56 s.", "r²SCAN+SOC single point with band energies, 5 runs (6 atoms, 147 k-points): from 21 s (bands at 2 k-points) to 25 s (bands at 10 k-points) on 4 vCPUs (AMD EPYC), summing to 1.9 min.", "Gaussian-process model of a hybrid's correction to the bands, 4 runs: 2 s each on 4 vCPUs (AMD EPYC), summing to 8 s.", "HSE06+SOC single point with band energies, 6 runs (6 atoms, 36 k-points, light settings): from 98 s (bands at 16 k-points) to 13 min (bands at 185 k-points) on 16 vCPUs, summing to 37 min.", "BoltzTraP2, band interpolation and Boltzmann transport, 3 runs (6 atoms, 8 bands): from 24 s to 40 s (both of those: 387 irreducible k-points) on 4 vCPUs (Intel Xeon), summing to 1.7 min.", "BoltzTraP2, band interpolation and search for valleys (6 atoms, 8 bands, 149 irreducible k-points): 18 s on 4 vCPUs (Intel Xeon).", "Together these used 10 vCPU-hours."]}}